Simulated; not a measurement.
{"formula": "NiNb3S6", "space_group": "P6_322", "property": "magnetic moments under pressure", "method": {"name": "r²SCAN, from cells of slightly less and more volume with the shape and atoms relaxed, at 0 K", "program": "dft", "known_error": "In our tests of r²SCAN on three strongly magnetic metals, the net moment's fall with pressure was within 12% of the measured one in two of them, but three times too small in YFe₂, and in 29 crystals whose d ln m/d ln V was 1 or more, another meta-GGA found no magnetic order in half, and typically differed by a factor of two in the rest."}, "notes": ["The remaining notes are on the crystal's structure and ground state.", "Without a U, r²SCAN can turn an insulating sulfide or selenide with moments into a metal, as r²SCAN did GaV₄S₈ in our tests, though most such metals had no gap in HSE06 either.", "r²SCAN can give a metal moments that are too large, or that the real one lacks, and can choose the wrong order."], "values": {"log_moment_slope_with_log_volume": 0.59, "hydrostatic_bulk_modulus_GPa": 84.7}, "structure": {"cell": {"a": 5.801, "c": 11.974}, "sites": [["Ni", "2c", "1/3", "2/3", 0.25], ["Nb", "2a", 0, 0, 0], ["Nb", "4f", "1/3", "2/3", 0.5032], ["S", "12i", -0.0022, 0.3321, 0.6301]], "relaxed_in": "r²SCAN", "starting_structure": "a measured one from the Crystallography Open Database"}, "ground_state": {"method": "r²SCAN", "program": "dft", "energy_above_hull_meV_per_atom": 0, "magnetic_order": "antiferromagnetic"}, "notes_on_the_results": {"notes": ["With 2% less and more volume (steps of 0.02 in ln V), and the shape and atoms relaxed, in the same magnetic order, the pressure changes by +1.78 and −1.61 GPa, which is a bulk modulus of 84.7 GPa. Each 1% of volume changes a by 0.24% and c by 0.52%.", "The integral of the spin density's size, which is 0.19 μB per atom, changes by −1.29% when squeezed and by +1.05% when stretched, so d ln m/d ln V is 0.59."]}, "run_times": {"this_property": ["r²SCAN relaxation in a fixed cell, 6 runs (40 atoms, 144 k-points, spin-polarised): from 3.2 min (1 step) to 9.7 min (4 steps) on 16 vCPUs (AMD EPYC), summing to 39 min."]}}